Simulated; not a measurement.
{"formula": "Ca3Ge2As4", "space_group": "P2_1/c", "property": "point defect", "of": {"defect": "interstitial H"}, "method": {"name": "DD-RSH-CAM supercell at one k-point, with the atoms held where r²SCAN left them after a search in PBEsol, and corrected for its size", "program": "VASP 6.6.1, with our DFT code for the band gap and the permittivities, and pydefect 0.10.1 for the correction", "known_error": "Hydrogen's levels were 0.13 eV from measured ones on average in eight semiconductors."}, "notes": ["Charges from +1 to −1 were calculated, in a supercell of 108 atoms whose images lie 12.1 Å apart. There, at one mean-value k-point, away from Γ, VASP relaxed 13 defect structures with PBEsol, and then, with r²SCAN, the best at each charge that the defect held. A relaxation stops, often at its first step in the second functional, once it is predicted to gain under 4 meV more in the first or 8 meV in the second, and that gain is counted. One that runs out of steps may have up to 50 meV left. The size correction (after Kumagai and Oba) uses a static permittivity of 16.3 to 17.7 by axis.", "Only its likeliest places were calculated, so a lower one may have been missed. Only the nearest neighbours are listed, so longer bonds may be left out."], "caution": "Some of these results are doubtful; see the notes after them.", "structure": {"cell": {"a": 7.311, "b": 17.932, "c": 7.271, "beta": 111.66}, "sites": [["Ca", "4e", 0.2176, 0.1833, 0.0127], ["Ca", "4e", 0.2556, 0.0583, 0.5115], ["Ca", "4e", 0.2627, 0.5616, 0.5022], ["Ge", "4e", 0.2096, 0.6271, 0.0311], ["Ge", "4e", 0.3185, 0.7409, 0.9205], ["As", "4e", 0.0027, 0.5595, 0.7453], ["As", "4e", 0.03, 0.6862, 0.2238], ["As", "4e", 0.4857, 0.1954, 0.7684], ["As", "4e", 0.4946, 0.0659, 0.2526]], "relaxed_in": "r²SCAN", "starting_structure": "a measured one from the Crystallography Open Database"}, "values": {"host_band_gap_eV": 1.26, "stable_charges": null, "transition_levels": [{"charges": "+1/-1", "above_valence_band_eV": null, "below_conduction_band_eV": null}]}, "ground_state": {"method": "r²SCAN", "program": "our DFT code", "energy_above_hull_meV_per_atom": 0, "magnetic_order": "none"}, "notes_on_the_results": {"notes": ["VASP then ran DD-RSH-CAM on two of the defect's structures and on the perfect cell, with the atoms held. Those are the states that were stable in r²SCAN or might become so, and the hybrid hasn't tested any other charge. The valence-band top is the perfect cell's highest level, moved by r²SCAN's step from its k-point to the true top, and the gap of 1.3 eV is DD-RSH-CAM's by our DFT code. DD-RSH-CAM's share of exact exchange falls from 100% at short range to 10% at long range, which is the inverse of the crystal's electronic permittivity, and is half way between at 0.4 Å.", "As the Fermi level rises through the gap, the defect's charge seems to go from +1 to −1. (+1/−1) isn't settled: at a charge of 0, the search for a trapped electron found only one that has at most a quarter of its orbital on any one atom, and whose depth this method can't give. Whatever that state's energy, the charges +1 and −1 cross 0.99 eV above the valence-band top and 0.27 eV below the conduction-band bottom, so the donor level is at least that deep. The charge of −1 may not be stable at all, since the state at a charge of 0 may lie lower.", "Counting from the valence-band top, the study from r²SCAN's energies, in HSE06's gap of 1.2 eV, has (+1/−1) unsettled at 0.86 eV.", "At a charge of +1, it has 1 As at 1.55 Å. At a charge of −1, it has 4 Ca at 2.30 to 2.46 Å and 2 As at 2.64 Å.", "The remaining notes are on the crystal's structure and ground state.", "At its size, the gap in r²SCAN is typically 20 to 40% too narrow, by our tests, and can be under half the real one."]}, "run_times": {"this_property": ["Our DFT code, r²SCAN DFPT permittivity and Born charges with their ground state (36 atoms, 24 k-points, 50-point k-mesh for the density and further k-points of its own for the field's response): 9.2 min on 16 vCPUs (AMD EPYC).", "Our DFT code, RPA@r²SCAN dielectric matrix at one q-point with its ground state (36 atoms, 2 k-points, 3,696 empty bands, 100 eV screening cutoff): 10 min on 16 vCPUs (Intel Xeon).", "Our DFT code, DD-RSH-CAM single point (36 atoms, 10 k-points): 10 min on 32 vCPUs (Intel Xeon).", "Our DFT code, DD-RSH-CAM's screened stand-in single point with band energies (36 atoms, 10 k-points, bands at 2 k-points): 7.0 min on 32 vCPUs (AMD EPYC).", "Our DFT code, r²SCAN single point (36 atoms, 12 k-points): 30 s on 4 vCPUs (AMD EPYC).", "Our DFT code, HSE06 single point with band energies (36 atoms, 10 k-points, bands at 2 k-points): 5.3 min on 32 vCPUs (Intel Xeon).", "Our DFT code, r²SCAN single point with band energies (36 atoms, 24 k-points, bands at 4 k-points): 18 s on 16 vCPUs (AMD EPYC).", "Our DFT code, r²SCAN DFPT Γ-point phonons, permittivity and Born charges with their ground state (36 atoms, 24 k-points, 50-point k-mesh for the density and further k-points of its own for the field's response): 17 min on 16 vCPUs (Intel Xeon).", "pydefect, finite-size charge corrections, 18 runs: 2 to 4 s each on 4 vCPUs, summing to 47 s.", "Its runs, timed or not, include those on the perfect crystal, and the semilocal search for the defect's structures."]}}